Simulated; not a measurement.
{"formula": "GdAl22O34", "space_group": "P-1", "property": "surface energy and band edges", "of": {"face": "(0 0 1)", "terminations": ["half a plane of GdO2, with 2 Al at 1.67 Å beneath it as cut", "half a plane of GdO2, with 2 Al at 1.67 Å beneath it as cut"]}, "method": {"name": "r²SCAN on a slab, with HSE06 for the band edges that are marked so", "program": "dft", "known_error": "Magnets with a gap are untested, and on ten faces of other crystals ionisation energies were on average 0.8 eV too low in r²SCAN and 0.4 eV off in HSE06, and up to 1.7 and 1.1 too low."}, "notes": ["The cut parts groups that share a corner in the crystal, and leaves the bridging O on only one of them. Such a face may bond again in a way that wasn't found, and lie much lower.", "The slab was started in the crystal's magnetic order, and no other was tried at the face.", "The moments are sizes, for each element's outermost atoms, however deep those lie. Each is within a sphere whose radius is about 0.4 of its atom's shortest bond, so a change in that bond at the face changes the value by that alone.", "The cut leaves half of one plane on each side, and a face that ends in a whole plane can have very different values.", "The cut breaks 5.5 Gd–O (2.81 to 2.82 Å) and 3.7 Al–O (1.72 Å) bonds per nm², for the two new faces together.", "The slab's two sides end in the same planes, but their atoms may lie differently, so its energy and stress are their means, and any pair of numbers has one for each.", "The slab's atoms weren't shaken in DFT, so any distortion that orders the orbitals at the face may have been missed. In our tests with a U on six faces whose ions have a choice of orbitals, shaking lowered two surface energies, by 12 and 23%.", "The slab is bare and stoichiometric. A learned potential (PET-OMat, with Tb for Gd) chose its cut and starting positions, from which r²SCAN relaxed it, with its middle held. A reconstruction may have been missed.", "The remaining notes are on the crystal's structure and ground state.", "r²SCAN can choose the wrong magnetic order, or give one to a crystal that really has none."], "caution": "Some of these results are doubtful; see the notes after them.", "structure": {"cell": {"a": 5.592, "b": 9.711, "c": 11.664, "alpha": 97.9, "beta": 103.56, "gamma": 90.2}, "sites": [["Gd", "1a", 0, 0, 0], ["Al", "1b", 0, 0, 0.5], ["Al", "1h", 0.5, 0.5, 0.5], ["Al", "2i", 0.0243, 0.674, 0.5489], ["Al", "2i", 0.104, 0.2034, 0.718], ["Al", "2i", 0.1444, 0.5485, 0.2837], ["Al", "2i", 0.1543, 0.0509, 0.2946], ["Al", "2i", 0.1704, 0.7231, 0.8505], ["Al", "2i", 0.3298, 0.775, 0.1472], ["Al", "2i", 0.3533, 0.4511, 0.7168], ["Al", "2i", 0.3553, 0.9511, 0.7165], ["Al", "2i", 0.3966, 0.2979, 0.2855], ["Al", "2i", 0.4757, 0.8241, 0.4472], ["O", "2i", 0.0444, 0.8597, 0.5983], ["O", "2i", 0.055, 0.3508, 0.6126], ["O", "2i", 0.1116, 0.7027, 0.2106], ["O", "2i", 0.1121, 0.1963, 0.2076], ["O", "2i", 0.1321, 0.0442, 0.7882], ["O", "2i", 0.1418, 0.5464, 0.7925], ["O", "2i", 0.1878, 0.907, 0.4002], ["O", "2i", 0.2112, 0.7873, 0.9991], ["O", "2i", 0.2156, 0.4037, 0.3992], ["O", "2i", 0.2845, 0.0939, 0.604], ["O", "2i", 0.312, 0.5943, 0.5985], ["O", "2i", 0.3522, 0.9566, 0.2066], ["O", "2i", 0.3621, 0.4527, 0.2158], ["O", "2i", 0.3898, 0.2979, 0.794], ["O", "2i", 0.3891, 0.7967, 0.7874], ["O", "2i", 0.4481, 0.1482, 0.3913], ["O", "2i", 0.4529, 0.6402, 0.3996]], "relaxed_in": "r²SCAN", "starting_structure": "a calculated one from the Materials Project", "slab": {"atoms": 228, "thickness_A": 22.4, "surface_cell": {"a": 11.19, "b": 11.18, "gamma": 119.8}}}, "values": {"mean_surface_energy_J_per_m2": 0.93, "ionisation_energy_eV": [3.25, 3.36], "electron_affinity_eV": [2.93, 3.04], "ionisation_energy_hse06_eV": [3.39, 3.5], "electron_affinity_hse06_eV": [1.9, 2.02], "mean_tensile_surface_stress_averaged_over_directions_N_per_m": 0.1, "outer_atoms_move_out_from_slab_middle_A": [{"O": -0.03, "Gd": -0.38}, {"O": 0.0, "Gd": -0.42}], "moment_within_spheres_of_topmost_atoms_μB": [{"Gd": 6.79}, {"Gd": 6.76}], "their_moment_within_spheres_in_the_crystal_μB": [{"Gd": 7.13}, {"Gd": 7.13}]}, "ground_state": {"method": "r²SCAN", "program": "dft", "energy_above_hull_meV_per_atom": 62, "magnetic_order": "antiferromagnetic"}, "notes_on_the_results": {"notes": ["Relaxing moves Gd atoms by up to 1.2 Å, so the values are of a face that has rearranged, and may no longer end as it was cut.", "Another cut of this face gives 0.91 J/m², as the mean of its two sides.", "The remaining notes are on the crystal's structure and ground state.", "In r²SCAN, a gap as narrow as this crystal's is often half the real one, or less."]}, "run_times": {"this_property": ["The learned potential PET-OMat, first guess at the structure, which DFT may not use (114 atoms): 34 s on 4 vCPUs (AMD EPYC).", "The learned potential PET-OMat, screening and relaxations of candidate slabs, 2 runs: 9 s (at most 96 atoms) and 6.1 min (at most 200 atoms, 1 face) on 16 vCPUs (AMD EPYC).", "r²SCAN single point, 9 runs (spin-polarised): from 37 s (114 atoms, 4 k-points, cell with vacuum) to 25 min (228 atoms, 9 k-points, cell with vacuum) on 16 vCPUs, summing to 70 min.", "r²SCAN single point (228 atoms, 25 k-points, spin-polarised, cell with vacuum): 13 min on 32 vCPUs (AMD EPYC).", "r²SCAN relaxation in a fixed cell, 4 runs (4 k-points, spin-polarised, cell with vacuum): from 2.4 min (114 atoms, 10 steps) to 8.4 min (228 atoms, 8 steps) on 16 vCPUs, summing to 22 min.", "r²SCAN single point with band energies, 4 runs (spin-polarised): from 35 s (114 atoms, 8 k-points, bands at 1 k-point) to 37 min (228 atoms, 9 k-points, bands at 14 k-points, cell with vacuum) on 16 vCPUs, summing to 49 min.", "HSE06 single point with band energies (114 atoms, 4 k-points, bands at 2 k-points, spin-polarised): 2.6 min on 32 vCPUs (AMD EPYC).", "HSE06 single point, 2 runs (114 atoms, 4 k-points, spin-polarised, cell with vacuum): 8.6 to 9.5 min each on 16 vCPUs (Intel Xeon).", "Together these used 53 vCPU-hours.", "These runs were for 2 cuts of its faces together."]}}